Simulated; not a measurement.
{"film": "amorphous In–Ti oxide (In:Ti = 5:1)", "defect": "an oxygen vacancy", "series": "Oxygen vacancies in amorphous In–Ti oxide (In:Ti = 5:1), from site to site", "method": "Plane-wave PAW DFT in our DFT code, at the one k-point (¼, ¼, ¼) and at the film's own fixed lattice. r²SCAN found the structures, with the middle of a smooth cutoff at 330 eV in the searches and then at 540 eV. HSE06, DD-PBE0 and HISS are single points at those structures, at 510 eV. DD-PBE0 has 1/ε∞ = 0.24 of exact exchange, by the film's calculated ε∞, and HISS is a double range-separated hybrid. An even number of electrons was relaxed without spin, and then tested for a lower magnetic state in r²SCAN, but in the hybrids' single points only at saddles with a narrow gap, and where Ti has about a fifth or more of r²SCAN's highest filled level. \"HSE06, relaxed\" is no single point, but has each structure converged again in HSE06. At each charge DFT relaxed starting structures about the site, and for a full shell that stayed there a learned potential proposed more. The lowest form at the site was taken, which needn't be the lowest in the cell. Where hops were searched, it then settled, step by step, into any lower minimum that it reaches with its electrons kept, either over less than 0.2 eV or, if that minimum is no hop away, by a way no higher than its lowest hop. Values are for the settled form unless they say otherwise. No search was made for single electrons on one or two Ti ions, which r²SCAN may not hold. A vacancy lies at that O site of the perfect film which is left over when all O are matched to those by the least movement, so it can move while trapped electrons stay on some of the same metals. An ionised one often settles at another site, and its main level then includes that move. Annealing, which wasn't done, would let an ionised one find lower sites and the glass close up further about it, and so raise its levels. Where no other start held two electrons, some moved metals or an O by 1 to 3 Å to make room for them, and how fast such a form arises is unknown. A formation energy has the Fermi level at the conduction edge, counts O from ½O₂ and H from ½H₂ at rest, and has Kumagai and Oba's correction for a charge's images. A level (q/q′) is the Fermi level at which those charges tie. Levels are counted from the same method's conduction edge in the perfect cell, with its atoms at rest, so a negative one is in the gap and a positive one in the band. That edge is at Γ, from a 2×2×2 mesh. Electrons that spread over more than a quarter of the atoms are the band's, and give no value. Atoms' shares and charges, lengths and harmonic wavenumbers are r²SCAN's. A free energy adds the ideal gas and three modes for each atom that comes or goes, and no other change in the film's vibrations or edges. To see whether the glass itself had relaxed, each full shell's form was undone, with any missing O put back in the best of up to 25 holes. A form one hop away wasn't, and may include such a gain. It's the end of one of the lowest few hops, and others may end lower. A metal counts as bonded to O and to H within 2.65 and 2.45 Å for In and 2.55 and 2.3 Å for Ti. A bond to O is broken or made if it passes that by 0.15 Å on both sides. Coordinates are in Å from the O, the vacant site, the H or the middle of two H.", "film's_making": "The film is modelled by 6 cubic and periodic cells of 155 atoms, with no surface and no hydrogen of their own. They're fully oxidised (In at +3, Ti at +4), so no cation dopes them, and they have no carriers. A learned potential cooled each from a melt, at 30 K/ps from 1,900 to 700 K, at no pressure. Its cations began mixed at random, and cells so small can't show whether they would separate. 1 more of this film's cells was dropped for beginning to crystallise. r²SCAN relaxed the cells to zero pressure, though a cube keeps a shear stress, mostly of 1 to 2 GPa, and aged them: it put a vacancy (neutral, and +2) or a proton at each O, or a hydride beside each metal atom, relaxed, undid that and relaxed again, and kept forms that were over 0.04 eV lower with no O–O or metal–metal bond. A wider search can still find lower ones. A sputtered or ALD film isn't made so, and its structure may differ.", "known_errors": "A random sample of defects was repeated, across some tens of amorphous oxides of In or Sn with various other cations. At the same structures, 34 r²SCAN levels differed in VASP by 0.03 eV, and 70 formation energies by 0.05 (root mean squares; 2 and 4% of the gap). From each method's conduction edge, 136 levels lay on average 0.53 eV higher in r²SCAN than in the RPA with G₀W₀'s edge, and 0.38 higher in HSE06 (20 and 14% of G₀W₀'s gap). DD-PBE0's and HISS's differed from the RPA's by 2 and 4% of it (root mean squares), though their gaps are 19 and 23% wider. None of those was a one-electron level, or that of a hydroxyl's own search. The following tests are of the same methods in amorphous In–Ga–Zn oxides, and not in this film. At 34 sites r²SCAN's search was repeated with twice the effort and another seed. Of their 60 forms, 49 kept their energy within 0.05 eV. Seven came out lower, by up to 0.4 eV (about 30% of r²SCAN's gap), and four higher, by up to 0.75. Forms in five compositions were relaxed again in cells eight times as large, in r²SCAN at the lower cutoff and with no new search. Some bare vacancies then gave their electrons to the band, and fell by 0.4 to 1.5 eV (30% of r²SCAN's gap or more), so the small cell can hold forms that a film wouldn't. They were all three neutral ones whose filled level lay within 0.3 eV of the conduction edge, three of 13 from there to 0.7, and seven of nine at +1 within 0.6, but none of 13 deeper forms. With electrons kept at the defect, 39 levels moved by 0.05 eV (root mean square; 4% of that gap), and 81 formation energies by 0.06, but 20 others, in which more than five atoms move over 0.5 Å, by 0.18 (15%). Where the ionised vacancy barely stays at its site, how far it settles depends on the search. ", "lab_check": "Nothing that this method gives for defects in this film has been checked against measurements. Against six measured amorphous oxides with Sn or Mg, HSE06's gaps were on average 31% too narrow, and HISS's and DD-PBE0's 12 and 15% off (root mean squares). What follows is of the same method in oxides of In, Ga and Zn alone. We found no measured thermodynamic level or formation energy of this defect in an amorphous film, so those and their trends with composition are unchecked. In crystalline ZnO, each method makes the vacancy deep, with no stable +1 charge, as is observed. Its filled level's depth there was 32% (1.0 eV) less than its absorption peak's energy in HSE06, which misses our bar of 0.8 eV, and 9 to 11% less in DD-PBE0 and HISS. With no bar set, 53 neutral vacancies' filled levels in amorphous InGaZnO₄ were compared with the mean optical depths of states in two sorts of transistor, which were put down to vacancies only by comparison with DFT. On average HSE06's were 17 and 31% too shallow, DD-PBE0's 36 and 13% too deep, and HISS's within 15%. HSE06's gap of amorphous InGaZnO₄ is 21% under measured ones, and DD-PBE0's and HISS's are 8 to 9% over.", "cell": {"atoms": "In50 Ti10 O95", "side_Å": 12.68, "film's_density_g/cm³": 6.37}, "site": "cell 6, site 62 (In4), an O that was chosen at random, apart from its cell's others", "that_O_in_the_perfect_film": {"its_metals_(and_how_many_O_each_has)": "In at 2.11 Å (6 O), In at 2.15 Å (6 O), In at 2.19 Å (6 O), In at 2.25 Å (5 O)", "Bader_charge_e": -1.27, "electron's_potential_energy_over_the_mean_at_O_eV": 0.06, "atoms_within_3.5_Å_xyz": "O 0.00 0.00 0.00; In -1.52 0.09 -1.46; In 0.17 -0.95 1.92; In 1.42 -1.37 -0.94; In 1.41 1.76 0.06; O 1.37 1.03 2.02; O -0.63 -1.95 -1.72; O 2.54 0.44 -1.01; O -1.43 1.91 1.67; O -0.11 1.39 -2.59; O 1.99 -1.93 1.05; O -0.56 -2.84 1.07; O -2.51 1.90 -0.81; O 0.09 3.32 -0.33"}, "cell's_gap_eV": {"r²SCAN": 1.66, "HSE06": 2.58, "DD-PBE0": 3.19, "HISS": 3.45, "HSE06, relaxed": 2.62}, "calculated_static_permittivity_in_the_correction": 18.1, "charges": [{"charge": "+2", "starting_structures": "27, of which 3 went to another place or bonding", "film's_change": {"furthest_move": "O by 1.66 Å", "move_over_0.5_Å": "7 O, 4 In and 1 Ti", "bonds_broken": "6 In–O and 2 Ti–O", "bonds_made": "9 In–O"}, "atoms_within_3.5_Å_xyz": "O -0.92 1.71 0.11; O -0.49 -1.49 -1.46; In 1.56 -1.42 -0.87; O 1.12 0.87 1.86; In -1.73 0.41 -1.57; In 1.24 2.05 0.06; In 0.19 -1.12 2.19; O 2.29 0.54 -0.88; O 1.83 -2.05 1.13; O -0.14 1.52 -2.56; O -0.93 -2.58 1.27", "formation_energy_eV": {"r²SCAN": 2.69, "HSE06": 2.71, "DD-PBE0": 3.29, "HISS": 3.65, "HSE06, relaxed": 2.7}, "of_which_the_images'_correction_in_r²SCAN_eV": 0.26, "a_lower_form_one_hop_away": {"hop": "the vacancy moves", "barrier_in_r²SCAN_eV": 0.25, "formation_energy_eV": {"r²SCAN": 2.32, "HSE06": 2.3, "DD-PBE0": 2.89, "HISS": 3.18}}}, {"charge": "+1", "starting_structures": "3, of which 1 gave electrons to the conduction band", "trapped_electrons": {"of_the_highest_filled_level": "In with 4 O has 28% (and gains 0.47 e), In with 5 O has 6% (and gains 0.17 e)", "closest_of_those_metals": "In–In at 3.11 Å, against 3.92 in the perfect film"}, "film's_change": {"furthest_move": "In by 1.65 Å", "move_over_0.5_Å": "1 In and 1 O", "bonds_broken": "4 In–O", "bonds_made": "2 In–O"}, "trapped_electrons'_Kohn–Sham_level_eV": {"r²SCAN": -0.69, "HSE06": -1.16, "DD-PBE0": -1.76, "HISS": -1.67, "HSE06, relaxed": -1.18}, "formation_energy_eV": {"r²SCAN": 3.79, "HSE06": 3.75, "DD-PBE0": 4.04, "HISS": 4.52, "HSE06, relaxed": 3.76}, "of_which_the_images'_correction_in_r²SCAN_eV": 0.07}, {"charge": "0", "starting_structures": "35, of which 3 gave electrons to the conduction band", "trapped_electrons": {"of_the_highest_filled_level": "In with 4 O has 25% (and gains 0.78 e), In with 5 O has 10% (and gains 0.33 e)", "closest_of_those_metals": "In–In at 2.87 Å, against 3.92 in the perfect film"}, "film's_change": {"furthest_move": "In by 1.59 Å", "move_over_0.5_Å": "1 In and 1 O", "bonds_broken": "3 In–O", "bonds_made": "2 In–O"}, "atoms_within_3.5_Å_xyz": "In -1.84 0.00 0.11; In 0.17 -1.03 1.88; In 1.37 -1.54 -1.00; O 1.32 0.99 1.69; In 1.67 1.94 -0.26; O -0.58 -1.95 -1.66; O 2.43 0.24 -0.99; O -1.57 1.79 1.62; O 1.97 -1.99 1.00; O 0.34 1.62 -2.55; O -0.50 -2.98 1.04; O -2.59 1.87 -0.71; O 0.09 3.28 -0.25", "trapped_electrons'_Kohn–Sham_level_eV": {"r²SCAN": -0.75, "HSE06": -1.25, "DD-PBE0": -1.85, "HISS": -1.71, "HSE06, relaxed": -1.31}, "formation_energy_eV": {"r²SCAN": 3.38, "HSE06": 3.11, "DD-PBE0": 3.11, "HISS": 3.55, "HSE06, relaxed": 3.11}}], "level_(+2/0)_from_the_conduction_edge_eV": {"r²SCAN": 0.34, "HSE06": 0.2, "DD-PBE0": -0.09, "HISS": -0.05, "HSE06, relaxed": 0.2}, "that_level_with_the_lower_forms_one_hop_away_eV": {"r²SCAN": 0.53, "HSE06": 0.41, "DD-PBE0": 0.11, "HISS": 0.19}, "stable_charge_at_the_conduction_edge,_before_any_hop": {"r²SCAN": "+2", "HSE06": "+2", "DD-PBE0": "0", "HISS": "0", "HSE06, relaxed": "+2"}, "those_methods_agree_on_it": false, "levels_with_every_charge_at_the_chosen_site_eV": {"(+2/+1)": {"r²SCAN": 1.1, "HSE06": 1.04, "DD-PBE0": 0.75, "HISS": 0.87, "HSE06, relaxed": 1.06}, "(+1/0)": {"r²SCAN": -0.42, "HSE06": -0.64, "DD-PBE0": -0.93, "HISS": -0.97, "HSE06, relaxed": -0.65}}, "correlation_energy_U_there,_the_second_electron's_level_less_the_first's_eV": {"r²SCAN": -1.52, "HSE06": -1.68, "DD-PBE0": -1.68, "HISS": -1.83, "HSE06, relaxed": -1.71}, "notes": ["At charge +2, the film doesn't go back once the defect is undone, but in r²SCAN stays 0.50 eV over where it began.", "At charge 0, the film doesn't go back once the defect is undone, but in r²SCAN stays 0.22 eV over where it began.", "In DD-PBE0 and HISS, the other charge is the stable one after that hop."], "note_on_the_runs": "A run of rough relaxations has up to four, with the time of all and the steps of the longest.", "run_times": ["rough r²SCAN relaxations of a search, in our DFT code, 35 runs (154 to 155 atoms): 107 to 2,156 s each on 4 vCPUs (AMD EPYC, Intel Xeon).", "relaxations with a learned potential, and not DFT, 2 runs (154 atoms): 6 to 7 s each on one shared H100.", "r²SCAN relaxation and single point, in our DFT code, 6 runs (154 to 155 atoms): 266 to 1,113 s each on 8 vCPUs (AMD EPYC, Intel Xeon).", "single points in HSE06, DD-PBE0, HISS, with the search for lower states, in our DFT code, 4 runs (154 to 155 atoms): 45 to 193 s each on one H100.", "HSE06 relaxation and single point, in our DFT code, 2 runs (154 atoms): 493 to 577 s each on 16 vCPUs (AMD EPYC, Intel Xeon).", "HSE06 relaxation and single point, in our DFT code, 2 runs (154 to 155 atoms): 26 to 51 s each on one H100.", "the molecule O₂ in each method, in our DFT code (2 atoms): 331 s on 8 vCPUs (AMD EPYC 9755).", "r²SCAN force constants by finite differences, in our DFT code (155 atoms): 192 s on 8 vCPUs (AMD EPYC).", "single points in r²SCAN, HSE06, DD-PBE0, HISS, with the search for lower states, in our DFT code (155 atoms): 118 s on one H100.", "single points in HSE06, with the search for lower states, in our DFT code (155 atoms): 712 s on 32 vCPUs (AMD EPYC)."]}